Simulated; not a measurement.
{"formula": "K3NaMo2O8", "space_group": "P-3m1", "property": "large polarons", "method": {"name": "r²SCAN, by Fröhlich's model and Feynman's solution of it, from the band masses, the Born charges and the vibrations at Γ", "program": "dft", "known_error": "In our tests on six simple semiconductors and halides, the electrons' coupling lay within 20% of the value that follows from measurements in five (listed by Devreese, arXiv:cond-mat/0004497) and was half of it in CuCl (whose measured phonon we took from memory), and holes, edges of d or f bands and compounds of Pb, Bi or Po weren't tested."}, "notes": ["Masses are in electron masses, at the polar phonons' energy from each band edge, and α is the Fröhlich coupling. The model leaves out short-range forces, which can trap a carrier whatever its α.", "The remaining notes are on the crystal's structure and ground state.", "In a wide-gap oxide of Ti, V, Nb, Ta, Mo or W, the gap in r²SCAN is typically 0 to 15% below the measured edge of absorption, by our tests."], "caution": "Some of these results are doubtful; see the notes after them.", "structure": {"cell": {"a": 5.995, "c": 7.618}, "sites": [["K", "1a", 0, 0, 0], ["K", "2d", "1/3", "2/3", 0.3484], ["Na", "1b", 0, 0, 0.5], ["Mo", "2d", "1/3", "2/3", 0.7863], ["O", "2d", "1/3", "2/3", 0.0168], ["O", "6i", 0.1748, 0.8252, 0.7001]], "relaxed_in": "r²SCAN", "starting_structure": "a calculated one from the Materials Cloud three-dimensional crystals database, as copied in the data set Massive Atomic Diversity"}, "values": {"electron_frohlich_coupling": null, "electron_polaron_binding_meV": null, "electron_polaron_mass_m_e": null, "hole_frohlich_coupling": null, "hole_polaron_binding_meV": null, "hole_polaron_mass_m_e": null, "mean_longitudinal_polar_phonon_meV": null}, "ground_state": {"method": "r²SCAN", "program": "dft", "energy_above_hull_meV_per_atom": 5, "magnetic_order": "none"}, "notes_on_the_results": {"notes": ["A polar vibration is so soft that the coupling depends on small errors in the forces. The lowest polar one lies at 13 cm⁻¹, and its kinetic energy is 69% O and 31% K. Adding (2.5 meV)² to the square of each vibration's energy changes the coupling by more than our limit of 8%.", "ε∞ is 2.65 and ε₀ is too large to be sure of, and 1/ε∞ − 1/ε₀, as a mean over directions, is 0.319. The longitudinal polar modes that screen most lie between 3 and 113 meV. One mean stands for them only roughly. Of all this, only ε∞ counts as a value.", "Electrons, at M: the conductivity mass is 5.2, and α uses ⟨√m⟩² = 6.5. Summed over the polar modes, α is 26.54, and with a mean phonon of 18 meV the length √(ħ/2mω) is 5.7 Å. The polaron is bound by 1390 meV, and its mass is 170000. With the band's anisotropy, the coupling is taken to add to the polaron's mass as α = 35.96 would in a round band. By direction and band, the masses run from about 2.6 to 30 or more, so one mass stands for them only roughly. The polaron's binding and mass are unsure, since so strongly coupled a carrier may well trap itself and hop, which a large polaron's model doesn't describe. None of these numbers for the electrons counts as a value, since they rest on that soft vibration.", "Holes, at Γ: the conductivity mass is 4.1, and α uses ⟨√m⟩² = 4.8. Summed over the polar modes, α is 22.63, and with a mean phonon of 18 meV the length √(ħ/2mω) is 6.6 Å. The polaron is bound by 1030 meV, and its mass is 67000. With the band's anisotropy, the coupling is taken to add to the polaron's mass as α = 30.40 would in a round band. By direction and band, the masses run from about 2.3 to 20 or more, so one mass stands for them only roughly. The polaron's binding and mass are unsure, since so strongly coupled a carrier may well trap itself and hop, which a large polaron's model doesn't describe. None of these numbers for the holes counts as a value, since they rest on that soft vibration, and since in r²SCAN another valley at M, or a flat stretch of the band, lies within 0.05 eV of their edge, and the model leaves that out.", "The lowest vibration at Γ, at 13 cm⁻¹, is too near zero to tell whether the crystal would distort."]}, "run_times": {"this_property": ["r²SCAN DFPT Γ-point phonons, permittivity and Born charges with their ground state (14 atoms, 36 k-points, further k-points of its own for the field's response): 20 s on 16 vCPUs (AMD EPYC).", "r²SCAN single point with band energies (14 atoms, 36 k-points, bands at 98 k-points): 7 s on 16 vCPUs (AMD EPYC).", "r²SCAN single point with band energies, 3 runs (14 atoms, 36 k-points): from 7 s (bands at 6 k-points) to 17 s (bands at 56 k-points) on 4 vCPUs (Intel Xeon), summing to 35 s.", "Together these used 9.5 vCPU-minutes."]}}